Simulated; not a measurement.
{"series": "Splitting the dimer of M(NMe2)2, in the gas", "what_changes": "the central atom, M", "about": "These values are gathered from the members' own records, and the series may have further members that aren't given here. A pair of members is compared in the methods that have both. The methods disagree on it if two put it in opposite orders, each by more than any stated margin, and it's otherwise too close to tell if one is within that margin. Signs are counted likewise. A percentage is null where the mean size is within the margin. Agreement between methods doesn't show that they're right.", "quantities": [{"quantity": "the reaction's enthalpy at 298 K, in kJ/mol", "methods_and_checks": ["Single points, in Gaussian bases, on PBE0-D3(BJ) structures, with shared vibrational and spin–orbit terms. CCSD(T) is in a triple-zeta basis, with MP2's correction to quadruple zeta. A member may never have been made. The check that follows covers only the members that are marked as within it. On 20 measured enthalpies of splitting dimers (halides of Li, Na, K, Al, Ga, In, Sn and Fe, and Al2Me6), ωB97M-V is off by a mean of 5 kJ/mol (3.1%), and passes the marks that were set beforehand."], "members": [{"member": "Be(NMe2)2", "note": "The dimer is bridged by 2 NMe2.", "ωB97M-V": 223.4, "PBE0-D3(BJ)": 230.9, "r²SCAN-D4": 225.5, "ωB97M(2)": 225.1, "CCSD(T)": 231.3}, {"member": "Mg(NMe2)2", "note": "The dimer is bridged by 2 NMe2.", "ωB97M-V": 251.0, "PBE0-D3(BJ)": 258.5, "r²SCAN-D4": 255.4, "ωB97M(2)": 253.5, "CCSD(T)": 258.9}, {"member": "Ca(NMe2)2", "note": "The dimer is bridged by 3 NMe2.", "ωB97M-V": 270.7, "PBE0-D3(BJ)": 265.6, "r²SCAN-D4": 260.9, "ωB97M(2)": 277.8, "CCSD(T)": 294.9}, {"member": "Sr(NMe2)2", "note": "The dimer is bridged by 3 NMe2.", "ωB97M-V": 262.4, "PBE0-D3(BJ)": 251.0, "r²SCAN-D4": 248.9, "ωB97M(2)": 266.0, "CCSD(T)": 284.1}, {"member": "Ba(NMe2)2", "note": "The dimer is bridged by 3 NMe2.", "ωB97M-V": 227.3, "PBE0-D3(BJ)": 204.1, "r²SCAN-D4": 209.0, "ωB97M(2)": 226.6, "CCSD(T)": 227.5}, {"member": "Zn(NMe2)2", "note": "The dimer is bridged by 2 NMe2.", "ωB97M-V": 153.2, "PBE0-D3(BJ)": 152.0, "r²SCAN-D4": 152.1, "ωB97M(2)": 158.4, "CCSD(T)": 171.1}, {"member": "Cd(NMe2)2", "note": "The dimer is bridged by 2 NMe2.", "ωB97M-V": 136.6, "PBE0-D3(BJ)": 126.8, "r²SCAN-D4": 128.4, "ωB97M(2)": 137.8, "CCSD(T)": 140.7}, {"member": "Ge(NMe2)2", "note": "The dimer is bridged by 2 NMe2.", "ωB97M-V": 85.1, "PBE0-D3(BJ)": 80.5, "r²SCAN-D4": 76.8, "ωB97M(2)": 86.6, "CCSD(T)": 88.6}, {"member": "Sn(NMe2)2", "note": "The dimer is bridged by 2 NMe2.", "ωB97M-V": 136.8, "PBE0-D3(BJ)": 124.7, "r²SCAN-D4": 121.4, "ωB97M(2)": 136.0, "CCSD(T)": 140.2}, {"member": "Pb(NMe2)2", "note": "The dimer is bridged by 2 NMe2.", "ωB97M-V": 148.8, "PBE0-D3(BJ)": 138.7, "r²SCAN-D4": 137.1, "ωB97M(2)": 148.8, "CCSD(T)": 154.1}], "agreement": {"margin": 4.0, "all methods": {"on_each_member's_sign": {"agree": 10, "disagree": 0}, "on_each_pair's_order": {"agree": 42, "disagree": 1, "too_close_to_tell": 2}}, "PBE0-D3(BJ) against ωB97M-V": {"on_each_member's_sign": {"agree": 10, "disagree": 0}, "on_each_pair's_order": {"agree": 42, "disagree": 1, "too_close_to_tell": 2}, "mean_difference": -6.25, "mean_absolute_difference_as_percent_of_the_mean_size": 4.9, "mean_absolute_difference_in_changes_between_members_as_percent_of_their_mean_size": 14.2}, "r²SCAN-D4 against ωB97M-V": {"on_each_member's_sign": {"agree": 10, "disagree": 0}, "on_each_pair's_order": {"agree": 42, "disagree": 1, "too_close_to_tell": 2}, "mean_difference": -7.98, "mean_absolute_difference_as_percent_of_the_mean_size": 4.9, "mean_absolute_difference_in_changes_between_members_as_percent_of_their_mean_size": 11.7}, "ωB97M(2) against ωB97M-V": {"on_each_member's_sign": {"agree": 10, "disagree": 0}, "on_each_pair's_order": {"agree": 43, "disagree": 0, "too_close_to_tell": 2}, "mean_difference": 2.13, "mean_absolute_difference_as_percent_of_the_mean_size": 1.3, "mean_absolute_difference_in_changes_between_members_as_percent_of_their_mean_size": 3.9}, "CCSD(T) against ωB97M-V": {"on_each_member's_sign": {"agree": 10, "disagree": 0}, "on_each_pair's_order": {"agree": 43, "disagree": 0, "too_close_to_tell": 2}, "mean_difference": 9.61, "mean_absolute_difference_as_percent_of_the_mean_size": 5.1, "mean_absolute_difference_in_changes_between_members_as_percent_of_their_mean_size": 12.5}}}]}